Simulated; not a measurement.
{"formula": "Ca5PaN5", "space_group": "C2/m", "property": "electric field gradients and quadrupole couplings", "method": {"name": "r²SCAN", "program": "dft", "known_error": "In our tests on 74 crystals, 83 quadrupole couplings of various elements lay typically 10% from the measured ones, and within 25% four times in five, though small ones can be far off."}, "notes": ["The gradients are for atoms at rest. Vzz is the tensor's principal value of largest size. A coupling is the size of eQVzz/h, for the isotope's tabulated quadrupole moment Q (Stone, IAEA, INDC(NDS)-0833, 2021). A site's number counts its element's sites in the structure's order.", "Spin–orbit coupling is left out, which can move the gradients at and beside Pa. In our tests it moved some heavy elements' by next to nothing, and Bi's in Bi₂Se₃ by over half.", "The remaining notes are on the crystal's structure and ground state.", "Few compounds of Pa have been made, so a missing competing phase is likelier than usual.", "With spin–orbit coupling a gap in r²SCAN is usually too narrow, so it needn't be nearer the real one than the gap without."], "caution": "Some of these results are doubtful; see the notes after them.", "structure": {"cell": {"a": 11.351, "b": 4.898, "c": 6.973, "beta": 108.49}, "sites": [["Ca", "2a", 0, 0, 0], ["Ca", "4i", 0.3084, 0, 0.1728], ["Ca", "4i", 0.3224, 0, 0.6429], ["Pa", "2c", 0, 0, 0.5], ["N", "2d", 0, 0.5, 0.5], ["N", "4i", 0.1472, 0, 0.3342], ["N", "4i", 0.1556, 0, 0.8152]], "relaxed_in": "r²SCAN", "starting_structure": "a calculated one from the Alexandria database"}, "values": {"sites": {"Ca1": {"Vzz_1e21_V_per_m2": 12.5, "asymmetry": 0.28, "isotope": "43Ca", "quadrupole_coupling_size_MHz": 12.4, "highest_NQR_line_MHz": 2.63}, "Ca2": {"Vzz_1e21_V_per_m2": 4.63, "asymmetry": 0.44, "isotope": "43Ca", "quadrupole_coupling_size_MHz": 4.57, "highest_NQR_line_MHz": 0.961}, "Ca3": {"Vzz_1e21_V_per_m2": 5.48, "asymmetry": 0.06, "isotope": "43Ca", "quadrupole_coupling_size_MHz": 5.41, "highest_NQR_line_MHz": 1.16}, "Pa": {"Vzz_1e21_V_per_m2": null}, "N1": {"Vzz_1e21_V_per_m2": -2.28, "asymmetry": 0.84, "Vzz_axis": "along b (towards a neighbouring Pa)", "isotope": "14N", "quadrupole_coupling_size_MHz": 1.13, "highest_NQR_line_MHz": 1.08}, "N2": {"Vzz_1e21_V_per_m2": -1.63, "asymmetry": 0.62, "Vzz_axis": "along its bonds to Ca and Pa", "isotope": "14N", "quadrupole_coupling_size_MHz": 0.807, "highest_NQR_line_MHz": 0.73}, "N3": {"Vzz_1e21_V_per_m2": -1.55, "asymmetry": 0.33, "Vzz_axis": "along its bonds to Ca and Pa", "isotope": "14N", "quadrupole_coupling_size_MHz": 0.764, "highest_NQR_line_MHz": 0.636}}}, "ground_state": {"method": "r²SCAN", "program": "dft", "energy_above_hull_meV_per_atom": 33, "magnetic_order": "none"}, "notes_on_the_results": {"notes": ["In 10²¹ V/m², Vzz comes out as +15.7 (asymmetry 0.63) at Pa. That isn't given as a value, since the f shell may be partly filled, and this calculation can't be relied on for which of its orbitals are filled.", "By Löwdin's projections, N1's p orbital along the axis of Vzz holds 1.40 electrons, and the two across it 1.39 each on average; N2's p orbital along the axis of Vzz holds 1.42 electrons, and the two across it 1.41 each on average; N3's p orbital along the axis of Vzz holds 1.42 electrons, and the two across it 1.41 each on average. These counts move charge from anions to cations, so they compare only between sites with like neighbours, and to about 0.03 electron. In our tests an imbalance of under 0.2 electron followed the gradient poorly.", "Where the asymmetry is near 1, Vzz's sign and axis say little.", "The remaining notes are on the crystal's structure and ground state.", "In r²SCAN, a gap as narrow as this crystal's is often half the real one, or less.", "Spin–orbit coupling takes the ground state's density of states at the Fermi level from 0.00 to 0.04 per eV per atom."]}, "run_times": {"this_property": ["r²SCAN single point with electric field gradients (11 atoms, 240 k-points): 27 s on 4 vCPUs (Intel Xeon).", "r²SCAN single point (11 atoms, 240 k-points): 35 s on 4 vCPUs (Intel Xeon).", "Together these used 4.1 vCPU-minutes."]}}